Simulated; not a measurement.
{"series": "N at the O vacancy of amorphous HfO₂ in a stack of amorphous HfO₂ on amorphous SiO₂, by its depth at interface 1, amorphous HfO₂ under amorphous SiO₂", "what_changes": "its depth, and with it the local bonds and strain, which differ from site to site", "about": "These values are gathered from the members' own records, and the series may have further members that aren't given here. A pair of members is compared in the methods that have both. The methods disagree on it if two put it in opposite orders, each by more than any stated margin, and it's otherwise too close to tell if one is within that margin. Signs are counted likewise. A percentage is null where the mean size is within the margin. Agreement between methods doesn't show that they're right.", "quantities": [{"quantity": "the binding energy against the free atoms or radicals, in eV, with the Fermi level at mid-gap in amorphous HfO₂", "methods_and_checks": ["Plane-wave PAW DFT, with waves that fade out about a cutoff of 510 eV and end at 561, the one k-point (¼, ¼, ¼) and 0.01 eV of Gaussian smearing. The meta-GGA r²SCAN and the screened hybrid HSE06 each relaxed all the atoms, at a fixed lattice. The learned potential PET-MAD proposed the forms. Each defect is in its lowest held charge, and a group such as OH is whole unless a note says otherwise. A layer's band edges are calculated apart, in the same functional on a k-mesh, and lined up by the potential at its inner atoms. They are the bulk material's, and lack a thin layer's confinement, though a monolayer's are those of the lone sheet. A crystal's have r²SCAN's shift from spin–orbit coupling, which nothing else has, and a glass's lie in the tails of its bands. Against 10 measured activation energies of H₂'s reaction with dangling bonds and of the H's loss, with zero-point terms, HSE06 was 0.35 eV off on average (16% of their size). That missed our marks, but beat predicting no change between like cases. The others' mean misses were: HISS 0.36 eV (17%), r²SCAN 0.39 eV (18%). At the Si and Ge of a channel, its barriers counted from H₂ in the gas were on average 0.33 eV too low (21%), and its energies to free an H atom 0.48 eV too high (18%). Some of the measured barriers count from H₂ dissolved in the oxide, which could move that first error by 0.1 eV (6%) either way. Those are all in Si, SiGe, SiC or SiO₂, and no other material's, passivant's or step's energy was checked. r²SCAN's anharmonic X–H stretches were on average 2.6% from 12 measured ones, some of them on free surfaces. That failed our check, as it did no better between like cases than predicting no change. Against 10 measured levels of dangling bonds at Si and SiC under SiO₂, HSE06 was 0.58 eV off on average (28% of the gap). That failed our check, as it did no better between like cases than predicting no change. On Si its +1/0 levels were on average 0.31 eV too low (28%), and its 0/−1 levels 0.13 eV too high (12%). On SiC those of a C adatom over a second-layer C, which may not be the measured centre, were 2.01 eV too high (62%). Against 46 measured levels of main-group defects in bulk crystals, placed in the middle of such stacks' channels, HSE06 gave a value for 43, and was 0.13 eV off on average (7% of the gap). That missed our marks, but beat predicting no change between like cases. Against 24 measured levels of transition metals placed likewise, HSE06 was 0.18 eV off on average (13% of the gap). That passed our check. Against 9 measured levels in insulators, which are less surely assigned, HSE06 gave a value for 7, and was 0.54 eV off on average (8% of the insulator's calculated gap), mostly too low. That missed our marks, but beat predicting no change between like cases. Against 36 measured valence offsets at insulators, HSE06 was 0.73 eV off on average (36% of their size), mostly too low. That missed our marks, but beat predicting no change between like cases. HSE06's isotropic hyperfine couplings were a median of 22% from 9 measured ones. That missed our marks, but beat predicting no change between like cases. For amorphous HfO₂ on amorphous SiO₂, the HSE06 barrier for holes from amorphous HfO₂ into amorphous SiO₂, as a mean over its interfaces, is 0.37 eV (36%) under the median of 2 laboratories' measurements."], "members": [{"member": "at a depth of 1.2 Å (O222, which was bonded to three Hf)", "note": "At mid-gap HSE06 has the charge +2 when bare, and −1 with the passivant. In HSE06's charge +5 the passivated vacancy has moved or spread, by the test that the bare one has. Such a charge's energies and levels include that rearrangement. Bare: In r²SCAN charge +2 lies 0.79 eV lower, by its relaxation alone, once the defect has moved to a site nearby, which isn't counted here. With the passivant: In HSE06 these atoms have left their sites in the clean stack, by up to 2.5 Å: in charge +5 and +4, Hf40 and O78; in charge +3, Hf40, O50 and O98; in charge +2 and +1, O50 and O98. The energies and levels of such a charge include that rearrangement. With the passivant: In charge +3 and +1 the atoms ended in different forms in HSE06 and r²SCAN, so part of their difference is one of structure. With the passivant: In HSE06's charge +5, +4, +2 and +1 the stack has rebonded well beyond the defect, and an atom over 5 Å away has moved by over 1 Å. Its energy and levels include that rearrangement. With the passivant: In HSE06 the far atoms' potential fits the model of charge +5, +4 and +3 poorly, so its correction is less sure.", "HSE06": 4.6, "HISS": 4.09, "r²SCAN": 5.49}, {"member": "at a depth of 2.0 Å (O114, which was bonded to four Hf)", "note": "At mid-gap HSE06 has the charge +2 when bare, and −1 with the passivant. In HSE06's charge +5 the passivant has left the vacancy's neighbours, and bonds only to O210. The vacancy has itself moved or spread, so that charge's energies and levels include a rearrangement, which the bare defect's may lack. In HSE06's charge +4 the passivant has left the vacancy's neighbours, and bonds only to O210. That charge's energies and levels are those of the open vacancy with the passivant beside it. Bare: In HSE06's charge +2 every held start rebonded, so that the defect left the site at which it was made, or spread into the glass. A level to a charge that stayed includes that rearrangement, which needn't be undone when the carrier returns. Bare: In r²SCAN charge +1 lies 0.62 eV lower, by its relaxation alone, once the defect has moved to a site nearby, which isn't counted here. With the passivant: In HSE06's charge +5 every held start rebonded, so that the defect left the site at which it was made, or spread into the glass. A level to a charge that stayed includes that rearrangement, which needn't be undone when the carrier returns. With the passivant: In r²SCAN charge +4 lies 0.48 eV lower, by its relaxation alone, once the defect has moved to a site nearby, which isn't counted here. With the passivant: In HSE06 these atoms have left their sites in the clean stack, by up to 1.7 Å: in charge +4 and +3, Hf36. The energies and levels of such a charge include that rearrangement. With the passivant: In charge +5 and +3 the atoms ended in different forms in HSE06 and r²SCAN, so part of their difference is one of structure. With the passivant: In HSE06 the far atoms' potential fits the model of charge +5 poorly, so its correction is less sure.", "HSE06": 5.13, "HISS": 4.53, "r²SCAN": 5.92}, {"member": "at a depth of 2.7 Å (O80, which was bonded to three Hf)", "note": "At mid-gap HSE06 has the charge +2 when bare, and −1 with the passivant. Bare: In HSE06's charge +2 and +1 the atoms that have moved or rebonded reach nearly or right across the cell, so that form may need its own periodic images. In HSE06's charge +5 the passivant has left the vacancy's neighbours, and bonds only to O79 and O210. That charge's energies and levels are those of the open vacancy with the passivant beside it. In HSE06's charge +4 and +2 the passivated vacancy has moved or spread, by the test that the bare one has. Such a charge's energies and levels include that rearrangement. Bare: In HSE06's charge +2 the stack has rebonded well beyond the defect, and an atom over 5 Å away has moved by over 1 Å. Its energy and levels include that rearrangement. With the passivant: In HSE06 these atoms have left their sites in the clean stack, by up to 2.6 Å: in charge +4 and +2, N226 and O79. The energies and levels of such a charge include that rearrangement. With the passivant: In charge +5 the atoms ended in different forms in HSE06 and r²SCAN, so part of their difference is one of structure. With the passivant: In HSE06's charge +5 and +3 the stack has rebonded well beyond the defect, and an atom over 5 Å away has moved by over 1 Å. Its energy and levels include that rearrangement. ", "HSE06": 3.97, "HISS": 3.36, "r²SCAN": 4.79}, {"member": "at a depth of 5.5 Å (O189, which was bonded to three Hf)", "note": "At mid-gap HSE06 has the charge +2 when bare, and −1 with the passivant. In HSE06's charge +5 the passivant has left the vacancy's neighbours, and bonds only to O224 and O219. The vacancy has itself moved or spread, so that charge's energies and levels include a rearrangement, which the bare defect's may lack. In HSE06's charge +4 the passivated vacancy has moved or spread, by the test that the bare one has. Such a charge's energies and levels include that rearrangement. With the passivant: In HSE06 these atoms have left their sites in the clean stack, by up to 1.8 Å: in charge +5 and +4, Hf7 and O224; in charge +3 and +2, O181. The energies and levels of such a charge include that rearrangement. With the passivant: In HSE06's charge +5 and +4 the stack has rebonded well beyond the defect, and an atom over 5 Å away has moved by over 1 Å. Its energy and levels include that rearrangement. With the passivant: In HSE06 the far atoms' potential fits the model of charge +5 poorly, so its correction is less sure.", "HSE06": 3.82, "HISS": 3.18, "r²SCAN": 4.63}], "agreement": {"margin": 0.05, "all methods": {"on_each_member's_sign": {"agree": 4, "disagree": 0}, "on_each_pair's_order": {"agree": 6, "disagree": 0}}, "HISS against HSE06": {"on_each_member's_sign": {"agree": 4, "disagree": 0}, "on_each_pair's_order": {"agree": 6, "disagree": 0}, "mean_difference": -0.59, "mean_absolute_difference_as_percent_of_the_mean_size": 13.5, "mean_absolute_difference_in_changes_between_members_as_percent_of_their_mean_size": 8.8}, "r²SCAN against HSE06": {"on_each_member's_sign": {"agree": 4, "disagree": 0}, "on_each_pair's_order": {"agree": 6, "disagree": 0}, "mean_difference": 0.828, "mean_absolute_difference_as_percent_of_the_mean_size": 18.9, "mean_absolute_difference_in_changes_between_members_as_percent_of_their_mean_size": 6.8}}}, {"quantity": "the energy that passivation takes up, in eV, with atoms exchanged with their elements and the Fermi level at mid-gap in amorphous HfO₂", "methods_and_checks": ["Plane-wave PAW DFT, with waves that fade out about a cutoff of 510 eV and end at 561, the one k-point (¼, ¼, ¼) and 0.01 eV of Gaussian smearing. The meta-GGA r²SCAN and the screened hybrid HSE06 each relaxed all the atoms, at a fixed lattice. The learned potential PET-MAD proposed the forms. Each defect is in its lowest held charge, and a group such as OH is whole unless a note says otherwise. A layer's band edges are calculated apart, in the same functional on a k-mesh, and lined up by the potential at its inner atoms. They are the bulk material's, and lack a thin layer's confinement, though a monolayer's are those of the lone sheet. A crystal's have r²SCAN's shift from spin–orbit coupling, which nothing else has, and a glass's lie in the tails of its bands. Against 10 measured activation energies of H₂'s reaction with dangling bonds and of the H's loss, with zero-point terms, HSE06 was 0.35 eV off on average (16% of their size). That missed our marks, but beat predicting no change between like cases. The others' mean misses were: HISS 0.36 eV (17%), r²SCAN 0.39 eV (18%). At the Si and Ge of a channel, its barriers counted from H₂ in the gas were on average 0.33 eV too low (21%), and its energies to free an H atom 0.48 eV too high (18%). Some of the measured barriers count from H₂ dissolved in the oxide, which could move that first error by 0.1 eV (6%) either way. Those are all in Si, SiGe, SiC or SiO₂, and no other material's, passivant's or step's energy was checked. r²SCAN's anharmonic X–H stretches were on average 2.6% from 12 measured ones, some of them on free surfaces. That failed our check, as it did no better between like cases than predicting no change. Against 10 measured levels of dangling bonds at Si and SiC under SiO₂, HSE06 was 0.58 eV off on average (28% of the gap). That failed our check, as it did no better between like cases than predicting no change. On Si its +1/0 levels were on average 0.31 eV too low (28%), and its 0/−1 levels 0.13 eV too high (12%). On SiC those of a C adatom over a second-layer C, which may not be the measured centre, were 2.01 eV too high (62%). Against 46 measured levels of main-group defects in bulk crystals, placed in the middle of such stacks' channels, HSE06 gave a value for 43, and was 0.13 eV off on average (7% of the gap). That missed our marks, but beat predicting no change between like cases. Against 24 measured levels of transition metals placed likewise, HSE06 was 0.18 eV off on average (13% of the gap). That passed our check. Against 9 measured levels in insulators, which are less surely assigned, HSE06 gave a value for 7, and was 0.54 eV off on average (8% of the insulator's calculated gap), mostly too low. That missed our marks, but beat predicting no change between like cases. Against 36 measured valence offsets at insulators, HSE06 was 0.73 eV off on average (36% of their size), mostly too low. That missed our marks, but beat predicting no change between like cases. HSE06's isotropic hyperfine couplings were a median of 22% from 9 measured ones. That missed our marks, but beat predicting no change between like cases. For amorphous HfO₂ on amorphous SiO₂, the HSE06 barrier for holes from amorphous HfO₂ into amorphous SiO₂, as a mean over its interfaces, is 0.37 eV (36%) under the median of 2 laboratories' measurements."], "members": [{"member": "at a depth of 1.2 Å (O222, which was bonded to three Hf)", "note": "At mid-gap HSE06 has the charge +2 when bare, and −1 with the passivant. In HSE06's charge +5 the passivated vacancy has moved or spread, by the test that the bare one has. Such a charge's energies and levels include that rearrangement. Bare: In r²SCAN charge +2 lies 0.79 eV lower, by its relaxation alone, once the defect has moved to a site nearby, which isn't counted here. With the passivant: In HSE06 these atoms have left their sites in the clean stack, by up to 2.5 Å: in charge +5 and +4, Hf40 and O78; in charge +3, Hf40, O50 and O98; in charge +2 and +1, O50 and O98. The energies and levels of such a charge include that rearrangement. With the passivant: In charge +3 and +1 the atoms ended in different forms in HSE06 and r²SCAN, so part of their difference is one of structure. With the passivant: In HSE06's charge +5, +4, +2 and +1 the stack has rebonded well beyond the defect, and an atom over 5 Å away has moved by over 1 Å. Its energy and levels include that rearrangement. With the passivant: In HSE06 the far atoms' potential fits the model of charge +5, +4 and +3 poorly, so its correction is less sure.", "HSE06": 0.3, "HISS": 0.6, "r²SCAN": -0.71}, {"member": "at a depth of 2.0 Å (O114, which was bonded to four Hf)", "note": "At mid-gap HSE06 has the charge +2 when bare, and −1 with the passivant. In HSE06's charge +5 the passivant has left the vacancy's neighbours, and bonds only to O210. The vacancy has itself moved or spread, so that charge's energies and levels include a rearrangement, which the bare defect's may lack. In HSE06's charge +4 the passivant has left the vacancy's neighbours, and bonds only to O210. That charge's energies and levels are those of the open vacancy with the passivant beside it. Bare: In HSE06's charge +2 every held start rebonded, so that the defect left the site at which it was made, or spread into the glass. A level to a charge that stayed includes that rearrangement, which needn't be undone when the carrier returns. Bare: In r²SCAN charge +1 lies 0.62 eV lower, by its relaxation alone, once the defect has moved to a site nearby, which isn't counted here. With the passivant: In HSE06's charge +5 every held start rebonded, so that the defect left the site at which it was made, or spread into the glass. A level to a charge that stayed includes that rearrangement, which needn't be undone when the carrier returns. With the passivant: In r²SCAN charge +4 lies 0.48 eV lower, by its relaxation alone, once the defect has moved to a site nearby, which isn't counted here. With the passivant: In HSE06 these atoms have left their sites in the clean stack, by up to 1.7 Å: in charge +4 and +3, Hf36. The energies and levels of such a charge include that rearrangement. With the passivant: In charge +5 and +3 the atoms ended in different forms in HSE06 and r²SCAN, so part of their difference is one of structure. With the passivant: In HSE06 the far atoms' potential fits the model of charge +5 poorly, so its correction is less sure.", "HSE06": -0.23, "HISS": 0.16, "r²SCAN": -1.13}, {"member": "at a depth of 2.7 Å (O80, which was bonded to three Hf)", "note": "At mid-gap HSE06 has the charge +2 when bare, and −1 with the passivant. Bare: In HSE06's charge +2 and +1 the atoms that have moved or rebonded reach nearly or right across the cell, so that form may need its own periodic images. In HSE06's charge +5 the passivant has left the vacancy's neighbours, and bonds only to O79 and O210. That charge's energies and levels are those of the open vacancy with the passivant beside it. In HSE06's charge +4 and +2 the passivated vacancy has moved or spread, by the test that the bare one has. Such a charge's energies and levels include that rearrangement. Bare: In HSE06's charge +2 the stack has rebonded well beyond the defect, and an atom over 5 Å away has moved by over 1 Å. Its energy and levels include that rearrangement. With the passivant: In HSE06 these atoms have left their sites in the clean stack, by up to 2.6 Å: in charge +4 and +2, N226 and O79. The energies and levels of such a charge include that rearrangement. With the passivant: In charge +5 the atoms ended in different forms in HSE06 and r²SCAN, so part of their difference is one of structure. With the passivant: In HSE06's charge +5 and +3 the stack has rebonded well beyond the defect, and an atom over 5 Å away has moved by over 1 Å. Its energy and levels include that rearrangement. ", "r²SCAN": -0.01}, {"member": "at a depth of 5.5 Å (O189, which was bonded to three Hf)", "note": "At mid-gap HSE06 has the charge +2 when bare, and −1 with the passivant. In HSE06's charge +5 the passivant has left the vacancy's neighbours, and bonds only to O224 and O219. The vacancy has itself moved or spread, so that charge's energies and levels include a rearrangement, which the bare defect's may lack. In HSE06's charge +4 the passivated vacancy has moved or spread, by the test that the bare one has. Such a charge's energies and levels include that rearrangement. With the passivant: In HSE06 these atoms have left their sites in the clean stack, by up to 1.8 Å: in charge +5 and +4, Hf7 and O224; in charge +3 and +2, O181. The energies and levels of such a charge include that rearrangement. With the passivant: In HSE06's charge +5 and +4 the stack has rebonded well beyond the defect, and an atom over 5 Å away has moved by over 1 Å. Its energy and levels include that rearrangement. With the passivant: In HSE06 the far atoms' potential fits the model of charge +5 poorly, so its correction is less sure.", "HSE06": 1.08, "HISS": 1.51, "r²SCAN": 0.16}]}, {"quantity": "the level +5/+4 with the passivant, in eV over the valence edge of amorphous HfO₂", "methods_and_checks": ["Plane-wave PAW DFT, with waves that fade out about a cutoff of 510 eV and end at 561, the one k-point (¼, ¼, ¼) and 0.01 eV of Gaussian smearing. The meta-GGA r²SCAN and the screened hybrid HSE06 each relaxed all the atoms, at a fixed lattice. The learned potential PET-MAD proposed the forms. Each defect is in its lowest held charge, and a group such as OH is whole unless a note says otherwise. A layer's band edges are calculated apart, in the same functional on a k-mesh, and lined up by the potential at its inner atoms. They are the bulk material's, and lack a thin layer's confinement, though a monolayer's are those of the lone sheet. A crystal's have r²SCAN's shift from spin–orbit coupling, which nothing else has, and a glass's lie in the tails of its bands. Against 10 measured activation energies of H₂'s reaction with dangling bonds and of the H's loss, with zero-point terms, HSE06 was 0.35 eV off on average (16% of their size). That missed our marks, but beat predicting no change between like cases. The others' mean misses were: HISS 0.36 eV (17%), r²SCAN 0.39 eV (18%). At the Si and Ge of a channel, its barriers counted from H₂ in the gas were on average 0.33 eV too low (21%), and its energies to free an H atom 0.48 eV too high (18%). Some of the measured barriers count from H₂ dissolved in the oxide, which could move that first error by 0.1 eV (6%) either way. Those are all in Si, SiGe, SiC or SiO₂, and no other material's, passivant's or step's energy was checked. r²SCAN's anharmonic X–H stretches were on average 2.6% from 12 measured ones, some of them on free surfaces. That failed our check, as it did no better between like cases than predicting no change. Against 10 measured levels of dangling bonds at Si and SiC under SiO₂, HSE06 was 0.58 eV off on average (28% of the gap). That failed our check, as it did no better between like cases than predicting no change. On Si its +1/0 levels were on average 0.31 eV too low (28%), and its 0/−1 levels 0.13 eV too high (12%). On SiC those of a C adatom over a second-layer C, which may not be the measured centre, were 2.01 eV too high (62%). Against 46 measured levels of main-group defects in bulk crystals, placed in the middle of such stacks' channels, HSE06 gave a value for 43, and was 0.13 eV off on average (7% of the gap). That missed our marks, but beat predicting no change between like cases. Against 24 measured levels of transition metals placed likewise, HSE06 was 0.18 eV off on average (13% of the gap). That passed our check. Against 9 measured levels in insulators, which are less surely assigned, HSE06 gave a value for 7, and was 0.54 eV off on average (8% of the insulator's calculated gap), mostly too low. That missed our marks, but beat predicting no change between like cases. Against 36 measured valence offsets at insulators, HSE06 was 0.73 eV off on average (36% of their size), mostly too low. That missed our marks, but beat predicting no change between like cases. HSE06's isotropic hyperfine couplings were a median of 22% from 9 measured ones. That missed our marks, but beat predicting no change between like cases. For amorphous HfO₂ on amorphous SiO₂, the HSE06 barrier for holes from amorphous HfO₂ into amorphous SiO₂, as a mean over its interfaces, is 0.37 eV (36%) under the median of 2 laboratories' measurements."], "members": [{"member": "at a depth of 1.2 Å (O222, which was bonded to three Hf)", "note": "In HSE06's charge +5 the passivated vacancy has moved or spread, by the test that the bare one has. Such a charge's energies and levels include that rearrangement. Bare: In r²SCAN charge +2 lies 0.79 eV lower, by its relaxation alone, once the defect has moved to a site nearby, which isn't counted here. With the passivant: In HSE06 these atoms have left their sites in the clean stack, by up to 2.5 Å: in charge +5 and +4, Hf40 and O78; in charge +3, Hf40, O50 and O98; in charge +2 and +1, O50 and O98. The energies and levels of such a charge include that rearrangement. With the passivant: In charge +3 and +1 the atoms ended in different forms in HSE06 and r²SCAN, so part of their difference is one of structure. With the passivant: In HSE06's charge +5, +4, +2 and +1 the stack has rebonded well beyond the defect, and an atom over 5 Å away has moved by over 1 Å. Its energy and levels include that rearrangement. With the passivant: In HSE06 the far atoms' potential fits the model of charge +5, +4 and +3 poorly, so its correction is less sure.", "HSE06": 1.82, "HISS": 2.16, "TASK": 1.32, "r²SCAN": 1.1}, {"member": "at a depth of 2.0 Å (O114, which was bonded to four Hf)", "note": "In HSE06's charge +5 the passivant has left the vacancy's neighbours, and bonds only to O210. The vacancy has itself moved or spread, so that charge's energies and levels include a rearrangement, which the bare defect's may lack. In HSE06's charge +4 the passivant has left the vacancy's neighbours, and bonds only to O210. That charge's energies and levels are those of the open vacancy with the passivant beside it. Bare: In HSE06's charge +2 every held start rebonded, so that the defect left the site at which it was made, or spread into the glass. A level to a charge that stayed includes that rearrangement, which needn't be undone when the carrier returns. Bare: In r²SCAN charge +1 lies 0.62 eV lower, by its relaxation alone, once the defect has moved to a site nearby, which isn't counted here. With the passivant: In HSE06's charge +5 every held start rebonded, so that the defect left the site at which it was made, or spread into the glass. A level to a charge that stayed includes that rearrangement, which needn't be undone when the carrier returns. With the passivant: In r²SCAN charge +4 lies 0.48 eV lower, by its relaxation alone, once the defect has moved to a site nearby, which isn't counted here. With the passivant: In HSE06 these atoms have left their sites in the clean stack, by up to 1.7 Å: in charge +4 and +3, Hf36. The energies and levels of such a charge include that rearrangement. With the passivant: In charge +5 and +3 the atoms ended in different forms in HSE06 and r²SCAN, so part of their difference is one of structure. With the passivant: In HSE06 the far atoms' potential fits the model of charge +5 poorly, so its correction is less sure.", "HSE06": 0.59, "HISS": 0.87, "TASK": -0.29, "r²SCAN": -0.03}, {"member": "at a depth of 2.7 Å (O80, which was bonded to three Hf)", "note": "In HSE06's charge +5 the passivant has left the vacancy's neighbours, and bonds only to O79 and O210. That charge's energies and levels are those of the open vacancy with the passivant beside it. In HSE06's charge +4 and +2 the passivated vacancy has moved or spread, by the test that the bare one has. Such a charge's energies and levels include that rearrangement. Bare: In HSE06's charge +2 the stack has rebonded well beyond the defect, and an atom over 5 Å away has moved by over 1 Å. Its energy and levels include that rearrangement. With the passivant: In HSE06 these atoms have left their sites in the clean stack, by up to 2.6 Å: in charge +4 and +2, N226 and O79. The energies and levels of such a charge include that rearrangement. With the passivant: In charge +5 the atoms ended in different forms in HSE06 and r²SCAN, so part of their difference is one of structure. With the passivant: In HSE06's charge +5 and +3 the stack has rebonded well beyond the defect, and an atom over 5 Å away has moved by over 1 Å. Its energy and levels include that rearrangement. ", "HSE06": 0.73, "HISS": 1.05, "TASK": 0.3, "r²SCAN": -0.1}, {"member": "at a depth of 5.5 Å (O189, which was bonded to three Hf)", "note": "In HSE06's charge +5 the passivant has left the vacancy's neighbours, and bonds only to O224 and O219. The vacancy has itself moved or spread, so that charge's energies and levels include a rearrangement, which the bare defect's may lack. In HSE06's charge +4 the passivated vacancy has moved or spread, by the test that the bare one has. Such a charge's energies and levels include that rearrangement. With the passivant: In HSE06 these atoms have left their sites in the clean stack, by up to 1.8 Å: in charge +5 and +4, Hf7 and O224; in charge +3 and +2, O181. The energies and levels of such a charge include that rearrangement. With the passivant: In HSE06's charge +5 and +4 the stack has rebonded well beyond the defect, and an atom over 5 Å away has moved by over 1 Å. Its energy and levels include that rearrangement. With the passivant: In HSE06 the far atoms' potential fits the model of charge +5 poorly, so its correction is less sure.", "HSE06": 1.24, "HISS": 1.63, "TASK": 0.61, "r²SCAN": 0.56}], "agreement": {"margin": 0.05, "HISS against HSE06": {"on_each_member's_sign": {"agree": 4, "disagree": 0}, "on_each_pair's_order": {"agree": 6, "disagree": 0}, "mean_difference": 0.333, "mean_absolute_difference_as_percent_of_the_mean_size": 30.4, "mean_absolute_difference_in_changes_between_members_as_percent_of_their_mean_size": 8.3}, "TASK against HSE06": {"on_each_member's_sign": {"agree": 3, "disagree": 1}, "on_each_pair's_order": {"agree": 6, "disagree": 0}, "mean_difference": -0.61, "mean_absolute_difference_as_percent_of_the_mean_size": 55.7, "mean_absolute_difference_in_changes_between_members_as_percent_of_their_mean_size": 35.2}, "r²SCAN against HSE06": {"on_each_member's_sign": {"agree": 2, "disagree": 1, "too_close_to_tell": 1}, "on_each_pair's_order": {"agree": 5, "disagree": 1}, "mean_difference": -0.712, "mean_absolute_difference_as_percent_of_the_mean_size": 65.1, "mean_absolute_difference_in_changes_between_members_as_percent_of_their_mean_size": 16.0}}}, {"quantity": "the level +4/+3 with the passivant, in eV over the valence edge of amorphous HfO₂", "methods_and_checks": ["Plane-wave PAW DFT, with waves that fade out about a cutoff of 510 eV and end at 561, the one k-point (¼, ¼, ¼) and 0.01 eV of Gaussian smearing. The meta-GGA r²SCAN and the screened hybrid HSE06 each relaxed all the atoms, at a fixed lattice. The learned potential PET-MAD proposed the forms. Each defect is in its lowest held charge, and a group such as OH is whole unless a note says otherwise. A layer's band edges are calculated apart, in the same functional on a k-mesh, and lined up by the potential at its inner atoms. They are the bulk material's, and lack a thin layer's confinement, though a monolayer's are those of the lone sheet. A crystal's have r²SCAN's shift from spin–orbit coupling, which nothing else has, and a glass's lie in the tails of its bands. Against 10 measured activation energies of H₂'s reaction with dangling bonds and of the H's loss, with zero-point terms, HSE06 was 0.35 eV off on average (16% of their size). That missed our marks, but beat predicting no change between like cases. The others' mean misses were: HISS 0.36 eV (17%), r²SCAN 0.39 eV (18%). At the Si and Ge of a channel, its barriers counted from H₂ in the gas were on average 0.33 eV too low (21%), and its energies to free an H atom 0.48 eV too high (18%). Some of the measured barriers count from H₂ dissolved in the oxide, which could move that first error by 0.1 eV (6%) either way. Those are all in Si, SiGe, SiC or SiO₂, and no other material's, passivant's or step's energy was checked. r²SCAN's anharmonic X–H stretches were on average 2.6% from 12 measured ones, some of them on free surfaces. That failed our check, as it did no better between like cases than predicting no change. Against 10 measured levels of dangling bonds at Si and SiC under SiO₂, HSE06 was 0.58 eV off on average (28% of the gap). That failed our check, as it did no better between like cases than predicting no change. On Si its +1/0 levels were on average 0.31 eV too low (28%), and its 0/−1 levels 0.13 eV too high (12%). On SiC those of a C adatom over a second-layer C, which may not be the measured centre, were 2.01 eV too high (62%). Against 46 measured levels of main-group defects in bulk crystals, placed in the middle of such stacks' channels, HSE06 gave a value for 43, and was 0.13 eV off on average (7% of the gap). That missed our marks, but beat predicting no change between like cases. Against 24 measured levels of transition metals placed likewise, HSE06 was 0.18 eV off on average (13% of the gap). That passed our check. Against 9 measured levels in insulators, which are less surely assigned, HSE06 gave a value for 7, and was 0.54 eV off on average (8% of the insulator's calculated gap), mostly too low. That missed our marks, but beat predicting no change between like cases. Against 36 measured valence offsets at insulators, HSE06 was 0.73 eV off on average (36% of their size), mostly too low. That missed our marks, but beat predicting no change between like cases. HSE06's isotropic hyperfine couplings were a median of 22% from 9 measured ones. That missed our marks, but beat predicting no change between like cases. For amorphous HfO₂ on amorphous SiO₂, the HSE06 barrier for holes from amorphous HfO₂ into amorphous SiO₂, as a mean over its interfaces, is 0.37 eV (36%) under the median of 2 laboratories' measurements."], "members": [{"member": "at a depth of 1.2 Å (O222, which was bonded to three Hf)", "note": "In HSE06 these two charges are never the lowest together. In HSE06's charge +5 the passivated vacancy has moved or spread, by the test that the bare one has. Such a charge's energies and levels include that rearrangement. Bare: In r²SCAN charge +2 lies 0.79 eV lower, by its relaxation alone, once the defect has moved to a site nearby, which isn't counted here. With the passivant: In HSE06 these atoms have left their sites in the clean stack, by up to 2.5 Å: in charge +5 and +4, Hf40 and O78; in charge +3, Hf40, O50 and O98; in charge +2 and +1, O50 and O98. The energies and levels of such a charge include that rearrangement. With the passivant: In charge +3 and +1 the atoms ended in different forms in HSE06 and r²SCAN, so part of their difference is one of structure. With the passivant: In HSE06's charge +5, +4, +2 and +1 the stack has rebonded well beyond the defect, and an atom over 5 Å away has moved by over 1 Å. Its energy and levels include that rearrangement. With the passivant: In HSE06 the far atoms' potential fits the model of charge +5, +4 and +3 poorly, so its correction is less sure.", "HSE06": 3.09, "HISS": 3.59, "TASK": 2.15, "r²SCAN": 2.08}, {"member": "at a depth of 2.0 Å (O114, which was bonded to four Hf)", "note": "In HSE06's charge +5 the passivant has left the vacancy's neighbours, and bonds only to O210. The vacancy has itself moved or spread, so that charge's energies and levels include a rearrangement, which the bare defect's may lack. In HSE06's charge +4 the passivant has left the vacancy's neighbours, and bonds only to O210. That charge's energies and levels are those of the open vacancy with the passivant beside it. Bare: In HSE06's charge +2 every held start rebonded, so that the defect left the site at which it was made, or spread into the glass. A level to a charge that stayed includes that rearrangement, which needn't be undone when the carrier returns. Bare: In r²SCAN charge +1 lies 0.62 eV lower, by its relaxation alone, once the defect has moved to a site nearby, which isn't counted here. With the passivant: In HSE06's charge +5 every held start rebonded, so that the defect left the site at which it was made, or spread into the glass. A level to a charge that stayed includes that rearrangement, which needn't be undone when the carrier returns. With the passivant: In r²SCAN charge +4 lies 0.48 eV lower, by its relaxation alone, once the defect has moved to a site nearby, which isn't counted here. With the passivant: In HSE06 these atoms have left their sites in the clean stack, by up to 1.7 Å: in charge +4 and +3, Hf36. The energies and levels of such a charge include that rearrangement. With the passivant: In charge +5 and +3 the atoms ended in different forms in HSE06 and r²SCAN, so part of their difference is one of structure. With the passivant: In HSE06 the far atoms' potential fits the model of charge +5 poorly, so its correction is less sure.", "HSE06": 1.26, "HISS": 1.69, "TASK": 1.15, "r²SCAN": 0.41}, {"member": "at a depth of 2.7 Å (O80, which was bonded to three Hf)", "note": "In HSE06 these two charges are never the lowest together. In HSE06's charge +5 the passivant has left the vacancy's neighbours, and bonds only to O79 and O210. That charge's energies and levels are those of the open vacancy with the passivant beside it. In HSE06's charge +4 and +2 the passivated vacancy has moved or spread, by the test that the bare one has. Such a charge's energies and levels include that rearrangement. Bare: In HSE06's charge +2 the stack has rebonded well beyond the defect, and an atom over 5 Å away has moved by over 1 Å. Its energy and levels include that rearrangement. With the passivant: In HSE06 these atoms have left their sites in the clean stack, by up to 2.6 Å: in charge +4 and +2, N226 and O79. The energies and levels of such a charge include that rearrangement. With the passivant: In charge +5 the atoms ended in different forms in HSE06 and r²SCAN, so part of their difference is one of structure. With the passivant: In HSE06's charge +5 and +3 the stack has rebonded well beyond the defect, and an atom over 5 Å away has moved by over 1 Å. Its energy and levels include that rearrangement. ", "HSE06": 1.43, "HISS": 2.06, "TASK": 0.67, "r²SCAN": 0.64}, {"member": "at a depth of 5.5 Å (O189, which was bonded to three Hf)", "note": "In HSE06 these two charges are never the lowest together. In HSE06's charge +5 the passivant has left the vacancy's neighbours, and bonds only to O224 and O219. The vacancy has itself moved or spread, so that charge's energies and levels include a rearrangement, which the bare defect's may lack. In HSE06's charge +4 the passivated vacancy has moved or spread, by the test that the bare one has. Such a charge's energies and levels include that rearrangement. With the passivant: In HSE06 these atoms have left their sites in the clean stack, by up to 1.8 Å: in charge +5 and +4, Hf7 and O224; in charge +3 and +2, O181. The energies and levels of such a charge include that rearrangement. With the passivant: In HSE06's charge +5 and +4 the stack has rebonded well beyond the defect, and an atom over 5 Å away has moved by over 1 Å. Its energy and levels include that rearrangement. With the passivant: In HSE06 the far atoms' potential fits the model of charge +5 poorly, so its correction is less sure.", "HSE06": 2.12, "HISS": 2.6, "TASK": 1.02, "r²SCAN": 1.3}], "agreement": {"margin": 0.05, "HISS against HSE06": {"on_each_member's_sign": {"agree": 4, "disagree": 0}, "on_each_pair's_order": {"agree": 6, "disagree": 0}, "mean_difference": 0.51, "mean_absolute_difference_as_percent_of_the_mean_size": 25.8, "mean_absolute_difference_in_changes_between_members_as_percent_of_their_mean_size": 10.0}, "TASK against HSE06": {"on_each_member's_sign": {"agree": 4, "disagree": 0}, "on_each_pair's_order": {"agree": 4, "disagree": 2}, "mean_difference": -0.728, "mean_absolute_difference_as_percent_of_the_mean_size": 36.8, "mean_absolute_difference_in_changes_between_members_as_percent_of_their_mean_size": 51.0}, "r²SCAN against HSE06": {"on_each_member's_sign": {"agree": 4, "disagree": 0}, "on_each_pair's_order": {"agree": 6, "disagree": 0}, "mean_difference": -0.867, "mean_absolute_difference_as_percent_of_the_mean_size": 43.9, "mean_absolute_difference_in_changes_between_members_as_percent_of_their_mean_size": 11.2}}}, {"quantity": "the level +4/+2 with the passivant, in eV over the valence edge of amorphous HfO₂", "methods_and_checks": ["Plane-wave PAW DFT, with waves that fade out about a cutoff of 510 eV and end at 561, the one k-point (¼, ¼, ¼) and 0.01 eV of Gaussian smearing. The meta-GGA r²SCAN and the screened hybrid HSE06 each relaxed all the atoms, at a fixed lattice. The learned potential PET-MAD proposed the forms. Each defect is in its lowest held charge, and a group such as OH is whole unless a note says otherwise. A layer's band edges are calculated apart, in the same functional on a k-mesh, and lined up by the potential at its inner atoms. They are the bulk material's, and lack a thin layer's confinement, though a monolayer's are those of the lone sheet. A crystal's have r²SCAN's shift from spin–orbit coupling, which nothing else has, and a glass's lie in the tails of its bands. Against 10 measured activation energies of H₂'s reaction with dangling bonds and of the H's loss, with zero-point terms, HSE06 was 0.35 eV off on average (16% of their size). That missed our marks, but beat predicting no change between like cases. The others' mean misses were: HISS 0.36 eV (17%), r²SCAN 0.39 eV (18%). At the Si and Ge of a channel, its barriers counted from H₂ in the gas were on average 0.33 eV too low (21%), and its energies to free an H atom 0.48 eV too high (18%). Some of the measured barriers count from H₂ dissolved in the oxide, which could move that first error by 0.1 eV (6%) either way. Those are all in Si, SiGe, SiC or SiO₂, and no other material's, passivant's or step's energy was checked. r²SCAN's anharmonic X–H stretches were on average 2.6% from 12 measured ones, some of them on free surfaces. That failed our check, as it did no better between like cases than predicting no change. Against 10 measured levels of dangling bonds at Si and SiC under SiO₂, HSE06 was 0.58 eV off on average (28% of the gap). That failed our check, as it did no better between like cases than predicting no change. On Si its +1/0 levels were on average 0.31 eV too low (28%), and its 0/−1 levels 0.13 eV too high (12%). On SiC those of a C adatom over a second-layer C, which may not be the measured centre, were 2.01 eV too high (62%). Against 46 measured levels of main-group defects in bulk crystals, placed in the middle of such stacks' channels, HSE06 gave a value for 43, and was 0.13 eV off on average (7% of the gap). That missed our marks, but beat predicting no change between like cases. Against 24 measured levels of transition metals placed likewise, HSE06 was 0.18 eV off on average (13% of the gap). That passed our check. Against 9 measured levels in insulators, which are less surely assigned, HSE06 gave a value for 7, and was 0.54 eV off on average (8% of the insulator's calculated gap), mostly too low. That missed our marks, but beat predicting no change between like cases. Against 36 measured valence offsets at insulators, HSE06 was 0.73 eV off on average (36% of their size), mostly too low. That missed our marks, but beat predicting no change between like cases. HSE06's isotropic hyperfine couplings were a median of 22% from 9 measured ones. That missed our marks, but beat predicting no change between like cases. For amorphous HfO₂ on amorphous SiO₂, the HSE06 barrier for holes from amorphous HfO₂ into amorphous SiO₂, as a mean over its interfaces, is 0.37 eV (36%) under the median of 2 laboratories' measurements."], "members": [{"member": "at a depth of 1.2 Å (O222, which was bonded to three Hf)", "note": "In HSE06's charge +5 the passivated vacancy has moved or spread, by the test that the bare one has. Such a charge's energies and levels include that rearrangement. Bare: In r²SCAN charge +2 lies 0.79 eV lower, by its relaxation alone, once the defect has moved to a site nearby, which isn't counted here. With the passivant: In HSE06 these atoms have left their sites in the clean stack, by up to 2.5 Å: in charge +5 and +4, Hf40 and O78; in charge +3, Hf40, O50 and O98; in charge +2 and +1, O50 and O98. The energies and levels of such a charge include that rearrangement. With the passivant: In charge +3 and +1 the atoms ended in different forms in HSE06 and r²SCAN, so part of their difference is one of structure. With the passivant: In HSE06's charge +5, +4, +2 and +1 the stack has rebonded well beyond the defect, and an atom over 5 Å away has moved by over 1 Å. Its energy and levels include that rearrangement. With the passivant: In HSE06 the far atoms' potential fits the model of charge +5, +4 and +3 poorly, so its correction is less sure.", "HSE06": 2.18, "HISS": 2.67, "TASK": 1.52, "r²SCAN": 1.31}, {"member": "at a depth of 2.7 Å (O80, which was bonded to three Hf)", "note": "In HSE06's charge +5 the passivant has left the vacancy's neighbours, and bonds only to O79 and O210. That charge's energies and levels are those of the open vacancy with the passivant beside it. In HSE06's charge +4 and +2 the passivated vacancy has moved or spread, by the test that the bare one has. Such a charge's energies and levels include that rearrangement. Bare: In HSE06's charge +2 the stack has rebonded well beyond the defect, and an atom over 5 Å away has moved by over 1 Å. Its energy and levels include that rearrangement. With the passivant: In HSE06 these atoms have left their sites in the clean stack, by up to 2.6 Å: in charge +4 and +2, N226 and O79. The energies and levels of such a charge include that rearrangement. With the passivant: In charge +5 the atoms ended in different forms in HSE06 and r²SCAN, so part of their difference is one of structure. With the passivant: In HSE06's charge +5 and +3 the stack has rebonded well beyond the defect, and an atom over 5 Å away has moved by over 1 Å. Its energy and levels include that rearrangement. ", "HSE06": 1.41, "HISS": 1.95, "TASK": 0.43, "r²SCAN": 0.53}, {"member": "at a depth of 5.5 Å (O189, which was bonded to three Hf)", "note": "In HSE06's charge +5 the passivant has left the vacancy's neighbours, and bonds only to O224 and O219. The vacancy has itself moved or spread, so that charge's energies and levels include a rearrangement, which the bare defect's may lack. In HSE06's charge +4 the passivated vacancy has moved or spread, by the test that the bare one has. Such a charge's energies and levels include that rearrangement. With the passivant: In HSE06 these atoms have left their sites in the clean stack, by up to 1.8 Å: in charge +5 and +4, Hf7 and O224; in charge +3 and +2, O181. The energies and levels of such a charge include that rearrangement. With the passivant: In HSE06's charge +5 and +4 the stack has rebonded well beyond the defect, and an atom over 5 Å away has moved by over 1 Å. Its energy and levels include that rearrangement. With the passivant: In HSE06 the far atoms' potential fits the model of charge +5 poorly, so its correction is less sure.", "HSE06": 2.02, "HISS": 2.54, "TASK": 1.29, "r²SCAN": 1.24}], "agreement": {"margin": 0.05, "HISS against HSE06": {"on_each_member's_sign": {"agree": 3, "disagree": 0}, "on_each_pair's_order": {"agree": 3, "disagree": 0}, "mean_difference": 0.517, "mean_absolute_difference_as_percent_of_the_mean_size": 27.6, "mean_absolute_difference_in_changes_between_members_as_percent_of_their_mean_size": 6.5}, "TASK against HSE06": {"on_each_member's_sign": {"agree": 3, "disagree": 0}, "on_each_pair's_order": {"agree": 3, "disagree": 0}, "mean_difference": -0.79, "mean_absolute_difference_as_percent_of_the_mean_size": 42.2, "mean_absolute_difference_in_changes_between_members_as_percent_of_their_mean_size": 41.6}, "r²SCAN against HSE06": {"on_each_member's_sign": {"agree": 3, "disagree": 0}, "on_each_pair's_order": {"agree": 3, "disagree": 0}, "mean_difference": -0.843, "mean_absolute_difference_as_percent_of_the_mean_size": 45.1, "mean_absolute_difference_in_changes_between_members_as_percent_of_their_mean_size": 13.0}}}, {"quantity": "the level +3/+2 with the passivant, in eV over the valence edge of amorphous HfO₂", "methods_and_checks": ["Plane-wave PAW DFT, with waves that fade out about a cutoff of 510 eV and end at 561, the one k-point (¼, ¼, ¼) and 0.01 eV of Gaussian smearing. The meta-GGA r²SCAN and the screened hybrid HSE06 each relaxed all the atoms, at a fixed lattice. The learned potential PET-MAD proposed the forms. Each defect is in its lowest held charge, and a group such as OH is whole unless a note says otherwise. A layer's band edges are calculated apart, in the same functional on a k-mesh, and lined up by the potential at its inner atoms. They are the bulk material's, and lack a thin layer's confinement, though a monolayer's are those of the lone sheet. A crystal's have r²SCAN's shift from spin–orbit coupling, which nothing else has, and a glass's lie in the tails of its bands. Against 10 measured activation energies of H₂'s reaction with dangling bonds and of the H's loss, with zero-point terms, HSE06 was 0.35 eV off on average (16% of their size). That missed our marks, but beat predicting no change between like cases. The others' mean misses were: HISS 0.36 eV (17%), r²SCAN 0.39 eV (18%). At the Si and Ge of a channel, its barriers counted from H₂ in the gas were on average 0.33 eV too low (21%), and its energies to free an H atom 0.48 eV too high (18%). Some of the measured barriers count from H₂ dissolved in the oxide, which could move that first error by 0.1 eV (6%) either way. Those are all in Si, SiGe, SiC or SiO₂, and no other material's, passivant's or step's energy was checked. r²SCAN's anharmonic X–H stretches were on average 2.6% from 12 measured ones, some of them on free surfaces. That failed our check, as it did no better between like cases than predicting no change. Against 10 measured levels of dangling bonds at Si and SiC under SiO₂, HSE06 was 0.58 eV off on average (28% of the gap). That failed our check, as it did no better between like cases than predicting no change. On Si its +1/0 levels were on average 0.31 eV too low (28%), and its 0/−1 levels 0.13 eV too high (12%). On SiC those of a C adatom over a second-layer C, which may not be the measured centre, were 2.01 eV too high (62%). Against 46 measured levels of main-group defects in bulk crystals, placed in the middle of such stacks' channels, HSE06 gave a value for 43, and was 0.13 eV off on average (7% of the gap). That missed our marks, but beat predicting no change between like cases. Against 24 measured levels of transition metals placed likewise, HSE06 was 0.18 eV off on average (13% of the gap). That passed our check. Against 9 measured levels in insulators, which are less surely assigned, HSE06 gave a value for 7, and was 0.54 eV off on average (8% of the insulator's calculated gap), mostly too low. That missed our marks, but beat predicting no change between like cases. Against 36 measured valence offsets at insulators, HSE06 was 0.73 eV off on average (36% of their size), mostly too low. That missed our marks, but beat predicting no change between like cases. HSE06's isotropic hyperfine couplings were a median of 22% from 9 measured ones. That missed our marks, but beat predicting no change between like cases. For amorphous HfO₂ on amorphous SiO₂, the HSE06 barrier for holes from amorphous HfO₂ into amorphous SiO₂, as a mean over its interfaces, is 0.37 eV (36%) under the median of 2 laboratories' measurements."], "members": [{"member": "at a depth of 1.2 Å (O222, which was bonded to three Hf)", "note": "In HSE06 these two charges are never the lowest together. In HSE06's charge +5 the passivated vacancy has moved or spread, by the test that the bare one has. Such a charge's energies and levels include that rearrangement. Bare: In r²SCAN charge +2 lies 0.79 eV lower, by its relaxation alone, once the defect has moved to a site nearby, which isn't counted here. With the passivant: In HSE06 these atoms have left their sites in the clean stack, by up to 2.5 Å: in charge +5 and +4, Hf40 and O78; in charge +3, Hf40, O50 and O98; in charge +2 and +1, O50 and O98. The energies and levels of such a charge include that rearrangement. With the passivant: In charge +3 and +1 the atoms ended in different forms in HSE06 and r²SCAN, so part of their difference is one of structure. With the passivant: In HSE06's charge +5, +4, +2 and +1 the stack has rebonded well beyond the defect, and an atom over 5 Å away has moved by over 1 Å. Its energy and levels include that rearrangement. With the passivant: In HSE06 the far atoms' potential fits the model of charge +5, +4 and +3 poorly, so its correction is less sure.", "HSE06": 1.27, "HISS": 1.75, "TASK": 0.89, "r²SCAN": 0.55}, {"member": "at a depth of 2.0 Å (O114, which was bonded to four Hf)", "note": "In HSE06 these two charges are never the lowest together. In HSE06's charge +5 the passivant has left the vacancy's neighbours, and bonds only to O210. The vacancy has itself moved or spread, so that charge's energies and levels include a rearrangement, which the bare defect's may lack. In HSE06's charge +4 the passivant has left the vacancy's neighbours, and bonds only to O210. That charge's energies and levels are those of the open vacancy with the passivant beside it. Bare: In HSE06's charge +2 every held start rebonded, so that the defect left the site at which it was made, or spread into the glass. A level to a charge that stayed includes that rearrangement, which needn't be undone when the carrier returns. Bare: In r²SCAN charge +1 lies 0.62 eV lower, by its relaxation alone, once the defect has moved to a site nearby, which isn't counted here. With the passivant: In HSE06's charge +5 every held start rebonded, so that the defect left the site at which it was made, or spread into the glass. A level to a charge that stayed includes that rearrangement, which needn't be undone when the carrier returns. With the passivant: In r²SCAN charge +4 lies 0.48 eV lower, by its relaxation alone, once the defect has moved to a site nearby, which isn't counted here. With the passivant: In HSE06 these atoms have left their sites in the clean stack, by up to 1.7 Å: in charge +4 and +3, Hf36. The energies and levels of such a charge include that rearrangement. With the passivant: In charge +5 and +3 the atoms ended in different forms in HSE06 and r²SCAN, so part of their difference is one of structure. With the passivant: In HSE06 the far atoms' potential fits the model of charge +5 poorly, so its correction is less sure.", "HSE06": 1.4, "HISS": 1.84, "TASK": 0.43, "r²SCAN": 0.64}, {"member": "at a depth of 2.7 Å (O80, which was bonded to three Hf)", "note": "In HSE06 these two charges are never the lowest together. In HSE06's charge +5 the passivant has left the vacancy's neighbours, and bonds only to O79 and O210. That charge's energies and levels are those of the open vacancy with the passivant beside it. In HSE06's charge +4 and +2 the passivated vacancy has moved or spread, by the test that the bare one has. Such a charge's energies and levels include that rearrangement. Bare: In HSE06's charge +2 the stack has rebonded well beyond the defect, and an atom over 5 Å away has moved by over 1 Å. Its energy and levels include that rearrangement. With the passivant: In HSE06 these atoms have left their sites in the clean stack, by up to 2.6 Å: in charge +4 and +2, N226 and O79. The energies and levels of such a charge include that rearrangement. With the passivant: In charge +5 the atoms ended in different forms in HSE06 and r²SCAN, so part of their difference is one of structure. With the passivant: In HSE06's charge +5 and +3 the stack has rebonded well beyond the defect, and an atom over 5 Å away has moved by over 1 Å. Its energy and levels include that rearrangement. ", "HSE06": 1.38, "HISS": 1.85, "TASK": 0.2, "r²SCAN": 0.42}, {"member": "at a depth of 5.5 Å (O189, which was bonded to three Hf)", "note": "In HSE06 these two charges are never the lowest together. In HSE06's charge +5 the passivant has left the vacancy's neighbours, and bonds only to O224 and O219. The vacancy has itself moved or spread, so that charge's energies and levels include a rearrangement, which the bare defect's may lack. In HSE06's charge +4 the passivated vacancy has moved or spread, by the test that the bare one has. Such a charge's energies and levels include that rearrangement. With the passivant: In HSE06 these atoms have left their sites in the clean stack, by up to 1.8 Å: in charge +5 and +4, Hf7 and O224; in charge +3 and +2, O181. The energies and levels of such a charge include that rearrangement. With the passivant: In HSE06's charge +5 and +4 the stack has rebonded well beyond the defect, and an atom over 5 Å away has moved by over 1 Å. Its energy and levels include that rearrangement. With the passivant: In HSE06 the far atoms' potential fits the model of charge +5 poorly, so its correction is less sure.", "HSE06": 1.92, "HISS": 2.48, "TASK": 1.56, "r²SCAN": 1.18}], "agreement": {"margin": 0.05, "HISS against HSE06": {"on_each_member's_sign": {"agree": 4, "disagree": 0}, "on_each_pair's_order": {"agree": 5, "disagree": 0, "too_close_to_tell": 1}, "mean_difference": 0.488, "mean_absolute_difference_as_percent_of_the_mean_size": 32.7, "mean_absolute_difference_in_changes_between_members_as_percent_of_their_mean_size": 18.8}, "TASK against HSE06": {"on_each_member's_sign": {"agree": 4, "disagree": 0}, "on_each_pair's_order": {"agree": 3, "disagree": 2, "too_close_to_tell": 1}, "mean_difference": -0.722, "mean_absolute_difference_as_percent_of_the_mean_size": 48.4, "mean_absolute_difference_in_changes_between_members_as_percent_of_their_mean_size": 154.8}, "r²SCAN against HSE06": {"on_each_member's_sign": {"agree": 4, "disagree": 0}, "on_each_pair's_order": {"agree": 4, "disagree": 1, "too_close_to_tell": 1}, "mean_difference": -0.795, "mean_absolute_difference_as_percent_of_the_mean_size": 53.3, "mean_absolute_difference_in_changes_between_members_as_percent_of_their_mean_size": 37.6}}}, {"quantity": "the level +2/+1 with the passivant, in eV over the valence edge of amorphous HfO₂", "methods_and_checks": ["Plane-wave PAW DFT, with waves that fade out about a cutoff of 510 eV and end at 561, the one k-point (¼, ¼, ¼) and 0.01 eV of Gaussian smearing. The meta-GGA r²SCAN and the screened hybrid HSE06 each relaxed all the atoms, at a fixed lattice. The learned potential PET-MAD proposed the forms. Each defect is in its lowest held charge, and a group such as OH is whole unless a note says otherwise. A layer's band edges are calculated apart, in the same functional on a k-mesh, and lined up by the potential at its inner atoms. They are the bulk material's, and lack a thin layer's confinement, though a monolayer's are those of the lone sheet. A crystal's have r²SCAN's shift from spin–orbit coupling, which nothing else has, and a glass's lie in the tails of its bands. Against 10 measured activation energies of H₂'s reaction with dangling bonds and of the H's loss, with zero-point terms, HSE06 was 0.35 eV off on average (16% of their size). That missed our marks, but beat predicting no change between like cases. The others' mean misses were: HISS 0.36 eV (17%), r²SCAN 0.39 eV (18%). At the Si and Ge of a channel, its barriers counted from H₂ in the gas were on average 0.33 eV too low (21%), and its energies to free an H atom 0.48 eV too high (18%). Some of the measured barriers count from H₂ dissolved in the oxide, which could move that first error by 0.1 eV (6%) either way. Those are all in Si, SiGe, SiC or SiO₂, and no other material's, passivant's or step's energy was checked. r²SCAN's anharmonic X–H stretches were on average 2.6% from 12 measured ones, some of them on free surfaces. That failed our check, as it did no better between like cases than predicting no change. Against 10 measured levels of dangling bonds at Si and SiC under SiO₂, HSE06 was 0.58 eV off on average (28% of the gap). That failed our check, as it did no better between like cases than predicting no change. On Si its +1/0 levels were on average 0.31 eV too low (28%), and its 0/−1 levels 0.13 eV too high (12%). On SiC those of a C adatom over a second-layer C, which may not be the measured centre, were 2.01 eV too high (62%). Against 46 measured levels of main-group defects in bulk crystals, placed in the middle of such stacks' channels, HSE06 gave a value for 43, and was 0.13 eV off on average (7% of the gap). That missed our marks, but beat predicting no change between like cases. Against 24 measured levels of transition metals placed likewise, HSE06 was 0.18 eV off on average (13% of the gap). That passed our check. Against 9 measured levels in insulators, which are less surely assigned, HSE06 gave a value for 7, and was 0.54 eV off on average (8% of the insulator's calculated gap), mostly too low. That missed our marks, but beat predicting no change between like cases. Against 36 measured valence offsets at insulators, HSE06 was 0.73 eV off on average (36% of their size), mostly too low. That missed our marks, but beat predicting no change between like cases. HSE06's isotropic hyperfine couplings were a median of 22% from 9 measured ones. That missed our marks, but beat predicting no change between like cases. For amorphous HfO₂ on amorphous SiO₂, the HSE06 barrier for holes from amorphous HfO₂ into amorphous SiO₂, as a mean over its interfaces, is 0.37 eV (36%) under the median of 2 laboratories' measurements."], "members": [{"member": "at a depth of 1.2 Å (O222, which was bonded to three Hf)", "note": "In HSE06 these two charges are never the lowest together. In HSE06's charge +5 the passivated vacancy has moved or spread, by the test that the bare one has. Such a charge's energies and levels include that rearrangement. Bare: In r²SCAN charge +2 lies 0.79 eV lower, by its relaxation alone, once the defect has moved to a site nearby, which isn't counted here. With the passivant: In HSE06 these atoms have left their sites in the clean stack, by up to 2.5 Å: in charge +5 and +4, Hf40 and O78; in charge +3, Hf40, O50 and O98; in charge +2 and +1, O50 and O98. The energies and levels of such a charge include that rearrangement. With the passivant: In charge +3 and +1 the atoms ended in different forms in HSE06 and r²SCAN, so part of their difference is one of structure. With the passivant: In HSE06's charge +5, +4, +2 and +1 the stack has rebonded well beyond the defect, and an atom over 5 Å away has moved by over 1 Å. Its energy and levels include that rearrangement. With the passivant: In HSE06 the far atoms' potential fits the model of charge +5, +4 and +3 poorly, so its correction is less sure.", "HSE06": 2.5, "HISS": 3.09, "TASK": 1.92, "r²SCAN": 1.72}, {"member": "at a depth of 2.0 Å (O114, which was bonded to four Hf)", "note": "In HSE06 these two charges are never the lowest together. In HSE06's charge +5 the passivant has left the vacancy's neighbours, and bonds only to O210. The vacancy has itself moved or spread, so that charge's energies and levels include a rearrangement, which the bare defect's may lack. In HSE06's charge +4 the passivant has left the vacancy's neighbours, and bonds only to O210. That charge's energies and levels are those of the open vacancy with the passivant beside it. Bare: In HSE06's charge +2 every held start rebonded, so that the defect left the site at which it was made, or spread into the glass. A level to a charge that stayed includes that rearrangement, which needn't be undone when the carrier returns. Bare: In r²SCAN charge +1 lies 0.62 eV lower, by its relaxation alone, once the defect has moved to a site nearby, which isn't counted here. With the passivant: In HSE06's charge +5 every held start rebonded, so that the defect left the site at which it was made, or spread into the glass. A level to a charge that stayed includes that rearrangement, which needn't be undone when the carrier returns. With the passivant: In r²SCAN charge +4 lies 0.48 eV lower, by its relaxation alone, once the defect has moved to a site nearby, which isn't counted here. With the passivant: In HSE06 these atoms have left their sites in the clean stack, by up to 1.7 Å: in charge +4 and +3, Hf36. The energies and levels of such a charge include that rearrangement. With the passivant: In charge +5 and +3 the atoms ended in different forms in HSE06 and r²SCAN, so part of their difference is one of structure. With the passivant: In HSE06 the far atoms' potential fits the model of charge +5 poorly, so its correction is less sure.", "HSE06": 1.39, "HISS": 2.02, "TASK": 0.84, "r²SCAN": 0.73}, {"member": "at a depth of 2.7 Å (O80, which was bonded to three Hf)", "note": "In HSE06 these two charges are never the lowest together. In HSE06's charge +5 the passivant has left the vacancy's neighbours, and bonds only to O79 and O210. That charge's energies and levels are those of the open vacancy with the passivant beside it. In HSE06's charge +4 and +2 the passivated vacancy has moved or spread, by the test that the bare one has. Such a charge's energies and levels include that rearrangement. Bare: In HSE06's charge +2 the stack has rebonded well beyond the defect, and an atom over 5 Å away has moved by over 1 Å. Its energy and levels include that rearrangement. With the passivant: In HSE06 these atoms have left their sites in the clean stack, by up to 2.6 Å: in charge +4 and +2, N226 and O79. The energies and levels of such a charge include that rearrangement. With the passivant: In charge +5 the atoms ended in different forms in HSE06 and r²SCAN, so part of their difference is one of structure. With the passivant: In HSE06's charge +5 and +3 the stack has rebonded well beyond the defect, and an atom over 5 Å away has moved by over 1 Å. Its energy and levels include that rearrangement. ", "HSE06": 1.37, "HISS": 1.88, "TASK": 0.74, "r²SCAN": 0.62}, {"member": "at a depth of 5.5 Å (O189, which was bonded to three Hf)", "note": "In HSE06 these two charges are never the lowest together. In HSE06's charge +5 the passivant has left the vacancy's neighbours, and bonds only to O224 and O219. The vacancy has itself moved or spread, so that charge's energies and levels include a rearrangement, which the bare defect's may lack. In HSE06's charge +4 the passivated vacancy has moved or spread, by the test that the bare one has. Such a charge's energies and levels include that rearrangement. With the passivant: In HSE06 these atoms have left their sites in the clean stack, by up to 1.8 Å: in charge +5 and +4, Hf7 and O224; in charge +3 and +2, O181. The energies and levels of such a charge include that rearrangement. With the passivant: In HSE06's charge +5 and +4 the stack has rebonded well beyond the defect, and an atom over 5 Å away has moved by over 1 Å. Its energy and levels include that rearrangement. With the passivant: In HSE06 the far atoms' potential fits the model of charge +5 poorly, so its correction is less sure.", "HSE06": 2.25, "HISS": 2.79, "TASK": 1.53, "r²SCAN": 1.42}], "agreement": {"margin": 0.05, "HISS against HSE06": {"on_each_member's_sign": {"agree": 4, "disagree": 0}, "on_each_pair's_order": {"agree": 5, "disagree": 0, "too_close_to_tell": 1}, "mean_difference": 0.567, "mean_absolute_difference_as_percent_of_the_mean_size": 30.2, "mean_absolute_difference_in_changes_between_members_as_percent_of_their_mean_size": 9.6}, "TASK against HSE06": {"on_each_member's_sign": {"agree": 4, "disagree": 0}, "on_each_pair's_order": {"agree": 5, "disagree": 0, "too_close_to_tell": 1}, "mean_difference": -0.62, "mean_absolute_difference_as_percent_of_the_mean_size": 33.0, "mean_absolute_difference_in_changes_between_members_as_percent_of_their_mean_size": 13.2}, "r²SCAN against HSE06": {"on_each_member's_sign": {"agree": 4, "disagree": 0}, "on_each_pair's_order": {"agree": 5, "disagree": 0, "too_close_to_tell": 1}, "mean_difference": -0.755, "mean_absolute_difference_as_percent_of_the_mean_size": 40.2, "mean_absolute_difference_in_changes_between_members_as_percent_of_their_mean_size": 12.7}}}, {"quantity": "the level +2/−1 with the passivant, in eV over the valence edge of amorphous HfO₂", "methods_and_checks": ["Plane-wave PAW DFT, with waves that fade out about a cutoff of 510 eV and end at 561, the one k-point (¼, ¼, ¼) and 0.01 eV of Gaussian smearing. The meta-GGA r²SCAN and the screened hybrid HSE06 each relaxed all the atoms, at a fixed lattice. The learned potential PET-MAD proposed the forms. Each defect is in its lowest held charge, and a group such as OH is whole unless a note says otherwise. A layer's band edges are calculated apart, in the same functional on a k-mesh, and lined up by the potential at its inner atoms. They are the bulk material's, and lack a thin layer's confinement, though a monolayer's are those of the lone sheet. A crystal's have r²SCAN's shift from spin–orbit coupling, which nothing else has, and a glass's lie in the tails of its bands. Against 10 measured activation energies of H₂'s reaction with dangling bonds and of the H's loss, with zero-point terms, HSE06 was 0.35 eV off on average (16% of their size). That missed our marks, but beat predicting no change between like cases. The others' mean misses were: HISS 0.36 eV (17%), r²SCAN 0.39 eV (18%). At the Si and Ge of a channel, its barriers counted from H₂ in the gas were on average 0.33 eV too low (21%), and its energies to free an H atom 0.48 eV too high (18%). Some of the measured barriers count from H₂ dissolved in the oxide, which could move that first error by 0.1 eV (6%) either way. Those are all in Si, SiGe, SiC or SiO₂, and no other material's, passivant's or step's energy was checked. r²SCAN's anharmonic X–H stretches were on average 2.6% from 12 measured ones, some of them on free surfaces. That failed our check, as it did no better between like cases than predicting no change. Against 10 measured levels of dangling bonds at Si and SiC under SiO₂, HSE06 was 0.58 eV off on average (28% of the gap). That failed our check, as it did no better between like cases than predicting no change. On Si its +1/0 levels were on average 0.31 eV too low (28%), and its 0/−1 levels 0.13 eV too high (12%). On SiC those of a C adatom over a second-layer C, which may not be the measured centre, were 2.01 eV too high (62%). Against 46 measured levels of main-group defects in bulk crystals, placed in the middle of such stacks' channels, HSE06 gave a value for 43, and was 0.13 eV off on average (7% of the gap). That missed our marks, but beat predicting no change between like cases. Against 24 measured levels of transition metals placed likewise, HSE06 was 0.18 eV off on average (13% of the gap). That passed our check. Against 9 measured levels in insulators, which are less surely assigned, HSE06 gave a value for 7, and was 0.54 eV off on average (8% of the insulator's calculated gap), mostly too low. That missed our marks, but beat predicting no change between like cases. Against 36 measured valence offsets at insulators, HSE06 was 0.73 eV off on average (36% of their size), mostly too low. That missed our marks, but beat predicting no change between like cases. HSE06's isotropic hyperfine couplings were a median of 22% from 9 measured ones. That missed our marks, but beat predicting no change between like cases. For amorphous HfO₂ on amorphous SiO₂, the HSE06 barrier for holes from amorphous HfO₂ into amorphous SiO₂, as a mean over its interfaces, is 0.37 eV (36%) under the median of 2 laboratories' measurements."], "members": [{"member": "at a depth of 1.2 Å (O222, which was bonded to three Hf)", "note": "In HSE06's charge +5 the passivated vacancy has moved or spread, by the test that the bare one has. Such a charge's energies and levels include that rearrangement. Bare: In r²SCAN charge +2 lies 0.79 eV lower, by its relaxation alone, once the defect has moved to a site nearby, which isn't counted here. With the passivant: In HSE06 these atoms have left their sites in the clean stack, by up to 2.5 Å: in charge +5 and +4, Hf40 and O78; in charge +3, Hf40, O50 and O98; in charge +2 and +1, O50 and O98. The energies and levels of such a charge include that rearrangement. With the passivant: In charge +3 and +1 the atoms ended in different forms in HSE06 and r²SCAN, so part of their difference is one of structure. With the passivant: In HSE06's charge +5, +4, +2 and +1 the stack has rebonded well beyond the defect, and an atom over 5 Å away has moved by over 1 Å. Its energy and levels include that rearrangement. With the passivant: In HSE06 the far atoms' potential fits the model of charge +5, +4 and +3 poorly, so its correction is less sure.", "HSE06": 2.18, "HISS": 2.7, "TASK": 1.4, "r²SCAN": 1.35}, {"member": "at a depth of 2.0 Å (O114, which was bonded to four Hf)", "note": "In HSE06's charge +5 the passivant has left the vacancy's neighbours, and bonds only to O210. The vacancy has itself moved or spread, so that charge's energies and levels include a rearrangement, which the bare defect's may lack. In HSE06's charge +4 the passivant has left the vacancy's neighbours, and bonds only to O210. That charge's energies and levels are those of the open vacancy with the passivant beside it. Bare: In HSE06's charge +2 every held start rebonded, so that the defect left the site at which it was made, or spread into the glass. A level to a charge that stayed includes that rearrangement, which needn't be undone when the carrier returns. Bare: In r²SCAN charge +1 lies 0.62 eV lower, by its relaxation alone, once the defect has moved to a site nearby, which isn't counted here. With the passivant: In HSE06's charge +5 every held start rebonded, so that the defect left the site at which it was made, or spread into the glass. A level to a charge that stayed includes that rearrangement, which needn't be undone when the carrier returns. With the passivant: In r²SCAN charge +4 lies 0.48 eV lower, by its relaxation alone, once the defect has moved to a site nearby, which isn't counted here. With the passivant: In HSE06 these atoms have left their sites in the clean stack, by up to 1.7 Å: in charge +4 and +3, Hf36. The energies and levels of such a charge include that rearrangement. With the passivant: In charge +5 and +3 the atoms ended in different forms in HSE06 and r²SCAN, so part of their difference is one of structure. With the passivant: In HSE06 the far atoms' potential fits the model of charge +5 poorly, so its correction is less sure.", "HSE06": 1.48, "HISS": 2.0, "TASK": 0.8, "r²SCAN": 0.68}], "agreement": {"margin": 0.05, "HISS against HSE06": {"on_each_member's_sign": {"agree": 2, "disagree": 0}, "on_each_pair's_order": {"agree": 1, "disagree": 0}, "mean_difference": 0.52, "mean_absolute_difference_as_percent_of_the_mean_size": 28.4, "mean_absolute_difference_in_changes_between_members_as_percent_of_their_mean_size": 0.0}, "TASK against HSE06": {"on_each_member's_sign": {"agree": 2, "disagree": 0}, "on_each_pair's_order": {"agree": 1, "disagree": 0}, "mean_difference": -0.73, "mean_absolute_difference_as_percent_of_the_mean_size": 39.9, "mean_absolute_difference_in_changes_between_members_as_percent_of_their_mean_size": 14.3}, "r²SCAN against HSE06": {"on_each_member's_sign": {"agree": 2, "disagree": 0}, "on_each_pair's_order": {"agree": 1, "disagree": 0}, "mean_difference": -0.815, "mean_absolute_difference_as_percent_of_the_mean_size": 44.5, "mean_absolute_difference_in_changes_between_members_as_percent_of_their_mean_size": 4.3}}}, {"quantity": "the level +1/0 with the passivant, in eV over the valence edge of amorphous HfO₂", "methods_and_checks": ["Plane-wave PAW DFT, with waves that fade out about a cutoff of 510 eV and end at 561, the one k-point (¼, ¼, ¼) and 0.01 eV of Gaussian smearing. The meta-GGA r²SCAN and the screened hybrid HSE06 each relaxed all the atoms, at a fixed lattice. The learned potential PET-MAD proposed the forms. Each defect is in its lowest held charge, and a group such as OH is whole unless a note says otherwise. A layer's band edges are calculated apart, in the same functional on a k-mesh, and lined up by the potential at its inner atoms. They are the bulk material's, and lack a thin layer's confinement, though a monolayer's are those of the lone sheet. A crystal's have r²SCAN's shift from spin–orbit coupling, which nothing else has, and a glass's lie in the tails of its bands. Against 10 measured activation energies of H₂'s reaction with dangling bonds and of the H's loss, with zero-point terms, HSE06 was 0.35 eV off on average (16% of their size). That missed our marks, but beat predicting no change between like cases. The others' mean misses were: HISS 0.36 eV (17%), r²SCAN 0.39 eV (18%). At the Si and Ge of a channel, its barriers counted from H₂ in the gas were on average 0.33 eV too low (21%), and its energies to free an H atom 0.48 eV too high (18%). Some of the measured barriers count from H₂ dissolved in the oxide, which could move that first error by 0.1 eV (6%) either way. Those are all in Si, SiGe, SiC or SiO₂, and no other material's, passivant's or step's energy was checked. r²SCAN's anharmonic X–H stretches were on average 2.6% from 12 measured ones, some of them on free surfaces. That failed our check, as it did no better between like cases than predicting no change. Against 10 measured levels of dangling bonds at Si and SiC under SiO₂, HSE06 was 0.58 eV off on average (28% of the gap). That failed our check, as it did no better between like cases than predicting no change. On Si its +1/0 levels were on average 0.31 eV too low (28%), and its 0/−1 levels 0.13 eV too high (12%). On SiC those of a C adatom over a second-layer C, which may not be the measured centre, were 2.01 eV too high (62%). Against 46 measured levels of main-group defects in bulk crystals, placed in the middle of such stacks' channels, HSE06 gave a value for 43, and was 0.13 eV off on average (7% of the gap). That missed our marks, but beat predicting no change between like cases. Against 24 measured levels of transition metals placed likewise, HSE06 was 0.18 eV off on average (13% of the gap). That passed our check. Against 9 measured levels in insulators, which are less surely assigned, HSE06 gave a value for 7, and was 0.54 eV off on average (8% of the insulator's calculated gap), mostly too low. That missed our marks, but beat predicting no change between like cases. Against 36 measured valence offsets at insulators, HSE06 was 0.73 eV off on average (36% of their size), mostly too low. That missed our marks, but beat predicting no change between like cases. HSE06's isotropic hyperfine couplings were a median of 22% from 9 measured ones. That missed our marks, but beat predicting no change between like cases. For amorphous HfO₂ on amorphous SiO₂, the HSE06 barrier for holes from amorphous HfO₂ into amorphous SiO₂, as a mean over its interfaces, is 0.37 eV (36%) under the median of 2 laboratories' measurements."], "members": [{"member": "at a depth of 1.2 Å (O222, which was bonded to three Hf)", "note": "In HSE06 these two charges are never the lowest together. In HSE06's charge +5 the passivated vacancy has moved or spread, by the test that the bare one has. Such a charge's energies and levels include that rearrangement. Bare: In r²SCAN charge +2 lies 0.79 eV lower, by its relaxation alone, once the defect has moved to a site nearby, which isn't counted here. With the passivant: In HSE06 these atoms have left their sites in the clean stack, by up to 2.5 Å: in charge +5 and +4, Hf40 and O78; in charge +3, Hf40, O50 and O98; in charge +2 and +1, O50 and O98. The energies and levels of such a charge include that rearrangement. With the passivant: In charge +3 and +1 the atoms ended in different forms in HSE06 and r²SCAN, so part of their difference is one of structure. With the passivant: In HSE06's charge +5, +4, +2 and +1 the stack has rebonded well beyond the defect, and an atom over 5 Å away has moved by over 1 Å. Its energy and levels include that rearrangement. With the passivant: In HSE06 the far atoms' potential fits the model of charge +5, +4 and +3 poorly, so its correction is less sure.", "HSE06": 2.07, "HISS": 2.39, "TASK": 1.0, "r²SCAN": 1.13}, {"member": "at a depth of 2.0 Å (O114, which was bonded to four Hf)", "note": "In HSE06 these two charges are never the lowest together. In HSE06's charge +5 the passivant has left the vacancy's neighbours, and bonds only to O210. The vacancy has itself moved or spread, so that charge's energies and levels include a rearrangement, which the bare defect's may lack. In HSE06's charge +4 the passivant has left the vacancy's neighbours, and bonds only to O210. That charge's energies and levels are those of the open vacancy with the passivant beside it. Bare: In HSE06's charge +2 every held start rebonded, so that the defect left the site at which it was made, or spread into the glass. A level to a charge that stayed includes that rearrangement, which needn't be undone when the carrier returns. Bare: In r²SCAN charge +1 lies 0.62 eV lower, by its relaxation alone, once the defect has moved to a site nearby, which isn't counted here. With the passivant: In HSE06's charge +5 every held start rebonded, so that the defect left the site at which it was made, or spread into the glass. A level to a charge that stayed includes that rearrangement, which needn't be undone when the carrier returns. With the passivant: In r²SCAN charge +4 lies 0.48 eV lower, by its relaxation alone, once the defect has moved to a site nearby, which isn't counted here. With the passivant: In HSE06 these atoms have left their sites in the clean stack, by up to 1.7 Å: in charge +4 and +3, Hf36. The energies and levels of such a charge include that rearrangement. With the passivant: In charge +5 and +3 the atoms ended in different forms in HSE06 and r²SCAN, so part of their difference is one of structure. With the passivant: In HSE06 the far atoms' potential fits the model of charge +5 poorly, so its correction is less sure.", "HSE06": 1.82, "HISS": 2.18, "TASK": 0.97, "r²SCAN": 0.74}, {"member": "at a depth of 2.7 Å (O80, which was bonded to three Hf)", "note": "In HSE06's charge +5 the passivant has left the vacancy's neighbours, and bonds only to O79 and O210. That charge's energies and levels are those of the open vacancy with the passivant beside it. In HSE06's charge +4 and +2 the passivated vacancy has moved or spread, by the test that the bare one has. Such a charge's energies and levels include that rearrangement. Bare: In HSE06's charge +2 the stack has rebonded well beyond the defect, and an atom over 5 Å away has moved by over 1 Å. Its energy and levels include that rearrangement. With the passivant: In HSE06 these atoms have left their sites in the clean stack, by up to 2.6 Å: in charge +4 and +2, N226 and O79. The energies and levels of such a charge include that rearrangement. With the passivant: In charge +5 the atoms ended in different forms in HSE06 and r²SCAN, so part of their difference is one of structure. With the passivant: In HSE06's charge +5 and +3 the stack has rebonded well beyond the defect, and an atom over 5 Å away has moved by over 1 Å. Its energy and levels include that rearrangement. ", "HSE06": 2.22, "HISS": 2.64, "TASK": 1.34, "r²SCAN": 1.29}, {"member": "at a depth of 5.5 Å (O189, which was bonded to three Hf)", "note": "In HSE06 these two charges are never the lowest together. In HSE06's charge +5 the passivant has left the vacancy's neighbours, and bonds only to O224 and O219. The vacancy has itself moved or spread, so that charge's energies and levels include a rearrangement, which the bare defect's may lack. In HSE06's charge +4 the passivated vacancy has moved or spread, by the test that the bare one has. Such a charge's energies and levels include that rearrangement. With the passivant: In HSE06 these atoms have left their sites in the clean stack, by up to 1.8 Å: in charge +5 and +4, Hf7 and O224; in charge +3 and +2, O181. The energies and levels of such a charge include that rearrangement. With the passivant: In HSE06's charge +5 and +4 the stack has rebonded well beyond the defect, and an atom over 5 Å away has moved by over 1 Å. Its energy and levels include that rearrangement. With the passivant: In HSE06 the far atoms' potential fits the model of charge +5 poorly, so its correction is less sure.", "HSE06": 1.92, "HISS": 2.32, "TASK": 1.19, "r²SCAN": 1.0}], "agreement": {"margin": 0.05, "HISS against HSE06": {"on_each_member's_sign": {"agree": 4, "disagree": 0}, "on_each_pair's_order": {"agree": 6, "disagree": 0}, "mean_difference": 0.375, "mean_absolute_difference_as_percent_of_the_mean_size": 18.7, "mean_absolute_difference_in_changes_between_members_as_percent_of_their_mean_size": 25.2}, "TASK against HSE06": {"on_each_member's_sign": {"agree": 4, "disagree": 0}, "on_each_pair's_order": {"agree": 4, "disagree": 1, "too_close_to_tell": 1}, "mean_difference": -0.883, "mean_absolute_difference_as_percent_of_the_mean_size": 44.0, "mean_absolute_difference_in_changes_between_members_as_percent_of_their_mean_size": 77.8}, "r²SCAN against HSE06": {"on_each_member's_sign": {"agree": 4, "disagree": 0}, "on_each_pair's_order": {"agree": 6, "disagree": 0}, "mean_difference": -0.968, "mean_absolute_difference_as_percent_of_the_mean_size": 48.2, "mean_absolute_difference_in_changes_between_members_as_percent_of_their_mean_size": 36.3}}}, {"quantity": "the level 0/−1 with the passivant, in eV over the valence edge of amorphous HfO₂", "methods_and_checks": ["Plane-wave PAW DFT, with waves that fade out about a cutoff of 510 eV and end at 561, the one k-point (¼, ¼, ¼) and 0.01 eV of Gaussian smearing. The meta-GGA r²SCAN and the screened hybrid HSE06 each relaxed all the atoms, at a fixed lattice. The learned potential PET-MAD proposed the forms. Each defect is in its lowest held charge, and a group such as OH is whole unless a note says otherwise. A layer's band edges are calculated apart, in the same functional on a k-mesh, and lined up by the potential at its inner atoms. They are the bulk material's, and lack a thin layer's confinement, though a monolayer's are those of the lone sheet. A crystal's have r²SCAN's shift from spin–orbit coupling, which nothing else has, and a glass's lie in the tails of its bands. Against 10 measured activation energies of H₂'s reaction with dangling bonds and of the H's loss, with zero-point terms, HSE06 was 0.35 eV off on average (16% of their size). That missed our marks, but beat predicting no change between like cases. The others' mean misses were: HISS 0.36 eV (17%), r²SCAN 0.39 eV (18%). At the Si and Ge of a channel, its barriers counted from H₂ in the gas were on average 0.33 eV too low (21%), and its energies to free an H atom 0.48 eV too high (18%). Some of the measured barriers count from H₂ dissolved in the oxide, which could move that first error by 0.1 eV (6%) either way. Those are all in Si, SiGe, SiC or SiO₂, and no other material's, passivant's or step's energy was checked. r²SCAN's anharmonic X–H stretches were on average 2.6% from 12 measured ones, some of them on free surfaces. That failed our check, as it did no better between like cases than predicting no change. Against 10 measured levels of dangling bonds at Si and SiC under SiO₂, HSE06 was 0.58 eV off on average (28% of the gap). That failed our check, as it did no better between like cases than predicting no change. On Si its +1/0 levels were on average 0.31 eV too low (28%), and its 0/−1 levels 0.13 eV too high (12%). On SiC those of a C adatom over a second-layer C, which may not be the measured centre, were 2.01 eV too high (62%). Against 46 measured levels of main-group defects in bulk crystals, placed in the middle of such stacks' channels, HSE06 gave a value for 43, and was 0.13 eV off on average (7% of the gap). That missed our marks, but beat predicting no change between like cases. Against 24 measured levels of transition metals placed likewise, HSE06 was 0.18 eV off on average (13% of the gap). That passed our check. Against 9 measured levels in insulators, which are less surely assigned, HSE06 gave a value for 7, and was 0.54 eV off on average (8% of the insulator's calculated gap), mostly too low. That missed our marks, but beat predicting no change between like cases. Against 36 measured valence offsets at insulators, HSE06 was 0.73 eV off on average (36% of their size), mostly too low. That missed our marks, but beat predicting no change between like cases. HSE06's isotropic hyperfine couplings were a median of 22% from 9 measured ones. That missed our marks, but beat predicting no change between like cases. For amorphous HfO₂ on amorphous SiO₂, the HSE06 barrier for holes from amorphous HfO₂ into amorphous SiO₂, as a mean over its interfaces, is 0.37 eV (36%) under the median of 2 laboratories' measurements."], "members": [{"member": "at a depth of 1.2 Å (O222, which was bonded to three Hf)", "note": "In HSE06 these two charges are never the lowest together. In HSE06's charge +5 the passivated vacancy has moved or spread, by the test that the bare one has. Such a charge's energies and levels include that rearrangement. Bare: In r²SCAN charge +2 lies 0.79 eV lower, by its relaxation alone, once the defect has moved to a site nearby, which isn't counted here. With the passivant: In HSE06 these atoms have left their sites in the clean stack, by up to 2.5 Å: in charge +5 and +4, Hf40 and O78; in charge +3, Hf40, O50 and O98; in charge +2 and +1, O50 and O98. The energies and levels of such a charge include that rearrangement. With the passivant: In charge +3 and +1 the atoms ended in different forms in HSE06 and r²SCAN, so part of their difference is one of structure. With the passivant: In HSE06's charge +5, +4, +2 and +1 the stack has rebonded well beyond the defect, and an atom over 5 Å away has moved by over 1 Å. Its energy and levels include that rearrangement. With the passivant: In HSE06 the far atoms' potential fits the model of charge +5, +4 and +3 poorly, so its correction is less sure.", "HSE06": 1.95, "HISS": 2.62, "TASK": 1.27, "r²SCAN": 1.21}, {"member": "at a depth of 2.0 Å (O114, which was bonded to four Hf)", "note": "In HSE06 these two charges are never the lowest together. In HSE06's charge +5 the passivant has left the vacancy's neighbours, and bonds only to O210. The vacancy has itself moved or spread, so that charge's energies and levels include a rearrangement, which the bare defect's may lack. In HSE06's charge +4 the passivant has left the vacancy's neighbours, and bonds only to O210. That charge's energies and levels are those of the open vacancy with the passivant beside it. Bare: In HSE06's charge +2 every held start rebonded, so that the defect left the site at which it was made, or spread into the glass. A level to a charge that stayed includes that rearrangement, which needn't be undone when the carrier returns. Bare: In r²SCAN charge +1 lies 0.62 eV lower, by its relaxation alone, once the defect has moved to a site nearby, which isn't counted here. With the passivant: In HSE06's charge +5 every held start rebonded, so that the defect left the site at which it was made, or spread into the glass. A level to a charge that stayed includes that rearrangement, which needn't be undone when the carrier returns. With the passivant: In r²SCAN charge +4 lies 0.48 eV lower, by its relaxation alone, once the defect has moved to a site nearby, which isn't counted here. With the passivant: In HSE06 these atoms have left their sites in the clean stack, by up to 1.7 Å: in charge +4 and +3, Hf36. The energies and levels of such a charge include that rearrangement. With the passivant: In charge +5 and +3 the atoms ended in different forms in HSE06 and r²SCAN, so part of their difference is one of structure. With the passivant: In HSE06 the far atoms' potential fits the model of charge +5 poorly, so its correction is less sure.", "HSE06": 1.23, "HISS": 1.81, "TASK": 0.59, "r²SCAN": 0.57}, {"member": "at a depth of 2.7 Å (O80, which was bonded to three Hf)", "note": "In HSE06's charge +5 the passivant has left the vacancy's neighbours, and bonds only to O79 and O210. That charge's energies and levels are those of the open vacancy with the passivant beside it. In HSE06's charge +4 and +2 the passivated vacancy has moved or spread, by the test that the bare one has. Such a charge's energies and levels include that rearrangement. Bare: In HSE06's charge +2 the stack has rebonded well beyond the defect, and an atom over 5 Å away has moved by over 1 Å. Its energy and levels include that rearrangement. With the passivant: In HSE06 these atoms have left their sites in the clean stack, by up to 2.6 Å: in charge +4 and +2, N226 and O79. The energies and levels of such a charge include that rearrangement. With the passivant: In charge +5 the atoms ended in different forms in HSE06 and r²SCAN, so part of their difference is one of structure. With the passivant: In HSE06's charge +5 and +3 the stack has rebonded well beyond the defect, and an atom over 5 Å away has moved by over 1 Å. Its energy and levels include that rearrangement. ", "HSE06": 2.26, "HISS": 2.94, "TASK": 1.55, "r²SCAN": 1.54}, {"member": "at a depth of 5.5 Å (O189, which was bonded to three Hf)", "note": "In HSE06's charge +5 the passivant has left the vacancy's neighbours, and bonds only to O224 and O219. The vacancy has itself moved or spread, so that charge's energies and levels include a rearrangement, which the bare defect's may lack. In HSE06's charge +4 the passivated vacancy has moved or spread, by the test that the bare one has. Such a charge's energies and levels include that rearrangement. With the passivant: In HSE06 these atoms have left their sites in the clean stack, by up to 1.8 Å: in charge +5 and +4, Hf7 and O224; in charge +3 and +2, O181. The energies and levels of such a charge include that rearrangement. With the passivant: In HSE06's charge +5 and +4 the stack has rebonded well beyond the defect, and an atom over 5 Å away has moved by over 1 Å. Its energy and levels include that rearrangement. With the passivant: In HSE06 the far atoms' potential fits the model of charge +5 poorly, so its correction is less sure.", "HSE06": 2.39, "HISS": 3.1, "TASK": 1.66, "r²SCAN": 1.65}], "agreement": {"margin": 0.05, "HISS against HSE06": {"on_each_member's_sign": {"agree": 4, "disagree": 0}, "on_each_pair's_order": {"agree": 6, "disagree": 0}, "mean_difference": 0.66, "mean_absolute_difference_as_percent_of_the_mean_size": 33.7, "mean_absolute_difference_in_changes_between_members_as_percent_of_their_mean_size": 10.6}, "TASK against HSE06": {"on_each_member's_sign": {"agree": 4, "disagree": 0}, "on_each_pair's_order": {"agree": 6, "disagree": 0}, "mean_difference": -0.69, "mean_absolute_difference_as_percent_of_the_mean_size": 35.2, "mean_absolute_difference_in_changes_between_members_as_percent_of_their_mean_size": 7.9}, "r²SCAN against HSE06": {"on_each_member's_sign": {"agree": 4, "disagree": 0}, "on_each_pair's_order": {"agree": 6, "disagree": 0}, "mean_difference": -0.715, "mean_absolute_difference_as_percent_of_the_mean_size": 36.5, "mean_absolute_difference_in_changes_between_members_as_percent_of_their_mean_size": 6.9}}}]}